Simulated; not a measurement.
{"formula": "Ir3Si7", "space_group": "Im-3m", "property": "Mössbauer parameters", "of": {"nucleus": "193Ir"}, "method": {"name": "r²SCAN", "program": "dft", "known_error": "These runs use's own PAW data, which differ from the ground state's."}, "notes": ["Spin–orbit coupling is left out, which can move the gradients at and beside Ir. In our tests it moved some heavy elements' by next to nothing, and Bi's in Bi₂Se₃ by over half.", "The remaining notes are on the crystal's structure and ground state.", "In an intermetallic compound, boride, carbide or silicide of a transition metal, the gap in r²SCAN can be too wide as well as too narrow."], "structure": {"cell": {"a": 8.39}, "sites": [["Ir", "12e", 0.3385, 0, 0], ["Si", "12d", 0.25, 0, 0.5], ["Si", "16f", 0.1684, 0.1684, 0.1684]], "relaxed_in": "r²SCAN", "starting_structure": "a guess, made by putting other elements into another crystal's structure, and relaxing or resizing it with learned potentials"}, "values": {"sites": {"Ir": {"isomer_shift_mm_per_s": 0.57, "quadrupole_splitting_mm_per_s": -0.16, "Vzz_1e21_V_per_m2": -1.03, "asymmetry": 0, "Vzz_axis": "along ⟨100⟩ (towards a neighbouring Ir)"}}}, "ground_state": {"method": "r²SCAN", "program": "dft", "energy_above_hull_meV_per_atom": 60, "magnetic_order": "none"}, "notes_on_the_results": {"notes": ["The parameters are for atoms at rest. Velocities are for the γ ray of 73 keV. The splitting has the sign of eQVzz, for the ground level's tabulated quadrupole moment Q of +751 mb (Stone, IAEA, INDC(NDS)-0833, 2021).", "By Löwdin's projections in the DFT code, Ir's d orbitals hold 8.02 electrons, and dxy + dx²−y² − (dxz + dyz)/2 − dz² is −0.06, with z along the axis of Vzz. These counts move charge from anions to cations, so they compare only between sites with like neighbours, and to about 0.03 electron. A positive imbalance makes Vzz more positive, but uneven p orbitals, which aren't counted, often outweigh it.", "The isomer shift is against Ir metal, from the density at the nucleus by a straight line that is fitted to the measured shifts of 7 sites. So few sites make the known error itself unsure, and five of them are complex ions, which we calculated in salts of our own choice."]}, "run_times": {"this_property": ["r²SCAN single point with electric field gradients (20 atoms, 5×5×5 k-mesh): 29 s on 4 vCPUs (Intel Xeon).", "r²SCAN single point (20 atoms, 5×5×5 k-mesh): 9 s on 4 vCPUs (AMD EPYC).", "Together these used 2.5 vCPU-minutes."]}}